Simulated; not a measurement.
{"formula": "Fe2CoPdN", "space_group": "P4/mmm", "property": "plasma frequency and Fermi velocity", "method": {"name": "r²SCAN", "program": "The DFT code and BoltzTraP2 26.3.1", "known_error": "In our tests on 28 metals, its plasma frequencies missed the measured ones by 13% in the median and were mostly too high, most of all in the magnets Fe and FeSn, at 1.7 and 2.6 times the measured."}, "notes": ["BoltzTraP2 interpolated the bands from 810 irreducible k-points. The sums over the Fermi surface are at 300 K, without spin–orbit coupling. The plasma frequency is Drude's, unscreened. All electrons are taken to have one mean free path λ, which isn't calculated. Correlations that make electrons heavier are left out.", "These are the figures of the magnetic order that is given, and can change much with that order.", "The remaining notes are on the crystal's structure and ground state.", "r²SCAN can give a metal moments that are too large, or that the real one lacks, and can choose the wrong order."], "values": {"plasma_frequency_eV": 3.39, "rms_fermi_velocity_1e5_m_per_s": 3.06, "resistivity_times_mean_free_path_1e-16_ohm_m2": 14.5, "lowest_plasma_frequency_eV": 3.26, "highest_plasma_frequency_eV": 3.45, "resistivity_times_mean_free_path_along_best_axis_1e-16_ohm_m2": 13.8, "resistivity_times_mean_free_path_along_worst_axis_1e-16_ohm_m2": 16.2, "spin_polarisation_of_current_percent": -29}, "structure": {"cell": {"a": 3.866, "c": 3.761}, "sites": [["Fe", "2e", 0, 0.5, 0.5], ["Co", "1a", 0, 0, 0], ["Pd", "1c", 0.5, 0.5, 0], ["N", "1b", 0, 0, 0.5]], "relaxed_in": "r²SCAN", "starting_structure": "a calculated one from the Open Quantum Materials Database"}, "ground_state": {"method": "r²SCAN", "program": "dft", "energy_above_hull_meV_per_atom": 31, "magnetic_order": "ferromagnetic"}, "notes_on_the_results": {"notes": ["The plasma frequency is 3.45 eV in the ab plane and 3.26 along c, with a root mean square of 3.39.", "The resistivity times λ is 13.8 × 10⁻¹⁶ Ω m² in the ab plane and 16.2 along c, with a harmonic mean of 14.5.", "The mean plasma frequency is 2.01 eV for the majority spin and 2.72 eV for the minority spin, which add in squares. In these sums the two spins have 0.07 and 0.46 states per eV and atom, with root-mean-square velocities of 5.04 and 2.64 × 10⁵ m/s. With one relaxation time, the current's spin polarisation is 29%, in favour of the minority spin."]}, "run_times": {"this_property": ["r²SCAN single point with band energies (5 atoms, 1,458 k-points, bands at 135 k-points, spin-polarised): 25 s on 4 vCPUs (AMD EPYC).", "r²SCAN single point with band energies, 4 runs (5 atoms, 1,458 k-points, spin-polarised): from 10 s (bands at 322 k-points) to 15 s (bands at 320 k-points) on 16 vCPUs (AMD EPYC), summing to 52 s.", "BoltzTraP2, band interpolation and Boltzmann transport, 3 runs (5 atoms, 10 bands): from 7 s (135 irreducible k-points) to 13 s (810 irreducible k-points) on 4 vCPUs (AMD EPYC), summing to 27 s.", "Together these used 17 vCPU-minutes."]}}